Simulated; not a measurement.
{"formula": "Ti2Mn2Fe2GeSi", "space_group": "P-4m2", "property": "orbital make-up of the electronic states", "method": {"name": "r²SCAN, with Löwdin's projections of the states", "program": "our DFT code", "known_error": "In our tests on 61 crystals, our DFT code and VASP agreed within 0.05 eV on a centre and 1 point on a share nine times in ten, but another choice of orbitals often changes a share by 10 to 60% of itself, and typically moves a centre by 0.1 eV, or by 0.3 for an early metal's d and 0.7 for a metal's p."}, "notes": ["Our DFT code projects the states on free atoms' orbitals, made orthogonal by Löwdin's method, and our own script averages over energy, so counts and shares are approximate.", "A shell's centre is the mean energy of the middle 80% of its filled states, over all its element's atoms, and its marks are the means around their 10% and 90% points. Its count includes its share of the bonds, so a formally empty shell has one too.", "Energies are from the Fermi level, and states are counted down to −12 eV, or −17 for Ti 3d, Ge 4s, Ge 4p and Si 3p. A shell may have gaps between its marks, so its centre is a mean and needn't be a level. Weight in a distant band can pull a mark far out, and the centre too.", "Densities of states are of both spins, and are converged to about 5%, except beside narrow peaks and in dips. Those at the Fermi level are averaged over about 0.1 eV, so beside a steep edge they take in its tail.", "The rest of the states lies in shells that aren't named, such as most elements' outer s, or in no orbital, as between the atoms. Most metals' empty p shells aren't projected on, so their neighbours' counts and shares take in part of that weight.", "The remaining notes are on the crystal's structure and ground state.", "r²SCAN puts the magnetic metals Cr, Fe and Co too low in energy beside many of their compounds, so one that has been made can seem unstable, most of all where that element is among its competing phases.", "r²SCAN can give a metal moments that are too large, or that the real one lacks, and can choose the wrong order."], "caution": "The crystal's structure or ground state is in some doubt; see the notes after the results.", "values": {"filled_shells": {"Ti 3d": {"electrons_per_atom": 3.1, "centre_eV": -2.2, "lower_mark_eV": -5.1, "upper_mark_eV": -0.8}, "Mn 3d": {"electrons_per_atom": 5.8, "centre_eV": -2.97, "lower_mark_eV": -4.8, "upper_mark_eV": -1.1}, "Fe 3d": {"electrons_per_atom": 6.8, "centre_eV": -2.62, "lower_mark_eV": -4.4, "upper_mark_eV": -0.8}, "Ge 4s": {"electrons_per_atom": 1.4, "centre_eV": -10.08, "lower_mark_eV": -11.0, "upper_mark_eV": -6.2}, "Ge 4p": {"electrons_per_atom": 3.5, "centre_eV": -4.21, "lower_mark_eV": -6.2, "upper_mark_eV": -1.3}, "Si 3p": {"electrons_per_atom": 3.4, "centre_eV": -4.25, "lower_mark_eV": -6.2, "upper_mark_eV": -1.3}}, "states_at_the_fermi_level_per_eV_per_atom": 0.54, "mean_states_per_eV_per_atom_in_ranges_from_the_fermi_level": {"−1.5 to 0 eV": 0.78, "−0.3 to 0 eV": 0.37, "0 to 0.3 eV": 0.76, "0 to 1.5 eV": 0.65}, "shares_at_the_fermi_level_percent": {"Mn 3d": 30, "Fe 3d": 29, "Ti 3d": 21, "Si 3p": 4, "Ge 4p": 3, "Ge 4s": 1, "the rest": 11}, "states_at_the_fermi_level_per_eV_per_atom_of_its_element": {"Ti 3d": 0.46, "Mn 3d": 0.66, "Fe 3d": 0.63, "Ge 4s": 0.028, "Ge 4p": 0.14, "Si 3p": 0.19}}, "structure": {"cell": {"a": 4.21, "c": 5.991}, "sites": [["Ti", "1a", 0, 0, 0], ["Ti", "1c", 0.5, 0.5, 0.5], ["Mn", "2g", 0, 0.5, 0.257], ["Fe", "2g", 0, 0.5, 0.7432], ["Ge", "1b", 0.5, 0.5, 0], ["Si", "1d", 0, 0, 0.5]], "relaxed_in": "r²SCAN", "starting_structure": "a calculated one from the Open Quantum Materials Database"}, "ground_state": {"method": "r²SCAN", "program": "our DFT code", "energy_above_hull_meV_per_atom": 177, "magnetic_order": "ferrimagnetic", "kind_of_order_is_decided_in_this_method": false}, "notes_on_the_results": {"notes": ["Within 1.5 eV of the Fermi level the density of states, per eV and atom and averaged over about 0.1 eV, is highest (1.33) at −1.30 eV. It stays above half of that from −1.73 to −0.63 eV, which reaches beyond those 1.5 eV. Within 1.5 eV of the Fermi level it is lowest (0.29) at −0.25 eV.", "The remaining notes are on the crystal's structure and ground state.", "The magnetic order is undecided, since the lowest states are too close to rank with confidence."]}, "run_times": {"this_property": ["Our DFT code, r²SCAN single point with density of states (8 atoms, 486 k-points, 2,816-point k-mesh for the density of states, spin-polarised): 63 s on 16 vCPUs (AMD EPYC)."]}}